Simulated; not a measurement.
{"formula": "La6CoSn2", "space_group": "Fm-3m", "property": "orbital make-up of the electronic states", "method": {"name": "r²SCAN, with Löwdin's projections of the states", "program": "our DFT code", "known_error": "In our tests on 61 crystals, our DFT code and VASP agreed within 0.05 eV on a centre and 1 point on a share nine times in ten, but another choice of orbitals often changes a share by 10 to 60% of itself, and typically moves a centre by 0.1 eV, or by 0.3 for an early metal's d and 0.7 for a metal's p."}, "notes": ["Our DFT code projects the states on free atoms' orbitals, made orthogonal by Löwdin's method, and our own script averages over energy, so counts and shares are approximate.", "A shell's centre is the mean energy of the middle 80% of its filled states, over all its element's atoms, and its marks are the means around their 10% and 90% points. Its count includes its share of the bonds, so a formally empty shell has one too.", "Energies are from the Fermi level, and states are counted down to −12 eV, or −17 for La 5d, Sn 5s and Sn 5p. A shell may have gaps between its marks, so its centre is a mean and needn't be a level. Weight in a distant band can pull a mark far out, and the centre too.", "Densities of states are of both spins, and are converged to about 5%, except beside narrow peaks and in dips. Those at the Fermi level are averaged over about 0.1 eV, so beside a steep edge they take in its tail.", "The rest of the states lies in shells that aren't named, such as most elements' outer s, or in no orbital, as between the atoms. Most metals' empty p shells aren't projected on, so their neighbours' counts and shares take in part of that weight.", "The d shell of La is wide enough to take in part of the neighbours' states, so its weight in the filled states and at the Fermi level can be too high.", "The f shell of La is empty in the free atom, so its count is mixed in from other states, and its weight in the filled states and at the Fermi level depends much on the projection.", "These states are calculated without spin–orbit coupling, which would split Sn 5p.", "The remaining notes are on the crystal's structure and ground state.", "r²SCAN puts the magnetic metals Cr, Fe and Co too low in energy beside many of their compounds, so one that has been made can seem unstable, most of all where that element is among its competing phases."], "structure": {"cell": {"a": 10.367}, "sites": [["La", "24e", 0.2526, 0, 0], ["Co", "4a", 0, 0, 0], ["Sn", "8c", 0.25, 0.25, 0.25]], "relaxed_in": "r²SCAN", "starting_structure": "a calculated one from the Alexandria database"}, "values": {"filled_shells": {"La 5d": {"electrons_per_atom": 2.2, "centre_eV": -1.65, "lower_mark_eV": -3.7, "upper_mark_eV": -0.3}, "La 4f": {"electrons_per_atom": 0.2, "centre_eV": -1.44, "lower_mark_eV": -2.8, "upper_mark_eV": -0.2}, "Co 3d": {"electrons_per_atom": 7.8, "centre_eV": -2.56, "lower_mark_eV": -2.9, "upper_mark_eV": -1.9}, "Sn 5s": {"electrons_per_atom": 1.4, "centre_eV": -7.0, "lower_mark_eV": -7.2, "upper_mark_eV": -6.8}, "Sn 5p": {"electrons_per_atom": 3.0, "centre_eV": -1.74, "lower_mark_eV": -2.6, "upper_mark_eV": -1.0}}, "states_at_the_fermi_level_per_eV_per_atom": 0.63, "mean_states_per_eV_per_atom_in_ranges_from_the_fermi_level": {"−1.5 to 0 eV": 0.76, "−0.3 to 0 eV": 0.69, "0 to 0.3 eV": 0.76, "0 to 1.5 eV": 1.33}, "shares_at_the_fermi_level_percent": {"La 5d": 73, "La 4f": 9, "Co 3d": 5, "Sn 5p": 4, "the rest": 9}, "states_at_the_fermi_level_per_eV_per_atom_of_its_element": {"La 5d": 0.69, "La 4f": 0.089, "Co 3d": 0.31, "Sn 5s": 0.004, "Sn 5p": 0.1}}, "ground_state": {"method": "r²SCAN", "program": "our DFT code", "energy_above_hull_meV_per_atom": 10, "magnetic_order": "none"}, "notes_on_the_results": {"notes": ["Within 1.5 eV of the Fermi level the density of states, per eV and atom and averaged over about 0.1 eV, is highest (1.90) at the upper end of that range. Within 1.5 eV of the Fermi level it is lowest (0.40) at −0.80 eV."]}, "run_times": {"this_property": ["Our DFT code, r²SCAN single point with density of states (9 atoms, 6×6×6 k-mesh, 11×11×11 k-mesh for the density of states): 36 s on 4 vCPUs (AMD EPYC)."]}}